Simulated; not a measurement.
{"property": "hyperfine couplings of a paramagnetic defect, as ESR and ENDOR would see them", "host": "β-Ga₂O₃", "formula": "Ga2O3", "defect": "an interstitial Ga", "symbol": "Ga_i", "charge": 2, "spin_S": "1/2", "method": "Every coupling is calculated by DFT, and not measured, in the plane-wave PAW program VASP 6.6.1 (a patched build), with the tensors as in Szász, Hornos, Marsman and Gali (Phys. Rev. B 88, 075202). Each is under its method's name: the screened hybrid HSE06; DD-PBE0, an unscreened hybrid with a share of 1/ε∞ = 0.265 of exact exchange (with ε∞ from r²SCAN in our DFT code); the meta-GGA r²SCAN; or the GGA PBEsol. With less exact exchange a trapped carrier tends to spread further. The cell has 170 sites, on r²SCAN's lattice from our DFT code, with one mean-value k-point, a cutoff of 405 eV and the PAW files Ga_d_GW and O. The starting structure and the spin came from an earlier search over sites, shapes and spins, in r²SCAN and HSE06 in our DFT code. HSE06 relaxed it at that spin, aiming at forces under 0.05 eV/Å. Each method was then made self-consistent at that one structure and spin, from HSE06's orbitals. To show the one k-point's error, which is probably smaller in the hybrids, PBEsol was also run on a 2×2×2 Monkhorst–Pack mesh. The contact term includes VASP's perturbative term for the core's polarisation at O, which VASP finds with a GGA's potential in every method. It leaves out the frozen core's polarisation at Ga. The calculation is scalar-relativistic, with no spin–orbit coupling, and so has no g shift and no orbital term. It has no vibrations either. Nuclear spins, moments and abundances are from EasySpin's table, after Stone (IAEA INDC(NDS)-0658 and 0650).", "lab_check": "For nuclei other than transition-metal guests' own, the method passed its check against 73 measured couplings of 45 centres: HSE06's median error in a coupling's size was 7%, with 65 within 30%. DD-PBE0's was 7%, r²SCAN's 10% and PBEsol's 19%. HSE06's median error in 16 measured quadrupole couplings' sizes was 8%, and 58 of 71 centres had the point group of their source's model. Signs weren't checked, and many of the measured values were read from abstracts or from others' tables. Another 8 measured centres have no finished calculation.", "known_error": "In tests in HSE06 on a few centres, the largest coupling of the atom with the most spin changed by up to 7% in a cell twice as large (5 centres, in SiC, AlN, Si₃N₄ and HfO₂), by up to 3% with a higher cutoff and finer grids (9 centres), and by under 1% when relaxed further (10). In the first two of those tests, weaker couplings changed by up to 11% and 6%. All of those were at the Γ point. For five more centres in smaller cells of InGaZnO₄, In₂O₃ and ZnO, three of them at a mean-value point, the higher cutoff and finer grids changed none by over 4%. In narrower gaps the spin reaches further, and the errors are larger: for Se⁺ in Si, in PBEsol, 512 sites on a mesh changed the nearest Si's coupling by about 20%, and a weaker one by over a factor of two. Each PAW file was tested on a few small radicals or free ions, against all-electron X2C in PySCF in the same functional, with the coupling's operator by our own code. Each isotope below has VASP's error in a for the worst test with s-like spin, and for the worst with pure p or d spin, whose a comes from polarisation alone, where there was such a test. Those errors are percentages of the all-electron HSE06 value, and a positive one lies on the side away from zero. With p or d spin, much of r²SCAN's and PBEsol's difference from HSE06 in a is this error in the core's treatment, so b and the atoms' spins compare the functionals more fairly. The field gradients weren't tested in that way. Quadrupole couplings of B, Zn, Ga, Ge and In may be somewhat off. Searching 61 defects again, with three times the random moves, found a lower state at 7 of their 183 stable charges (4%).", "definitions": "Couplings are for H = S·A·I, with the state's whole spin S, and include the sign of the isotope's magnetic moment. The isotropic part a is the contact term. The axial part b is half of the dipolar principal value of largest size, so an axial tensor has a + 2b along its axis and a − b across it. At g = 2, 28.0 MHz splits a line by 1 mT. Vzz is the electric field gradient's principal value of largest size, and η is |Vxx − Vyy|/|Vzz|. In the methods other than HSE06, b and Vzz are from the principal values whose axes lie nearest to HSE06's. An atom's spin is the net spin, in electrons, of all the space that is nearer to it than to any other atom, so a vacancy's is shared among its neighbours. The parts by angular momentum are those within its PAW sphere, which misses much of a diffuse orbital and can take in some of a neighbour's. Places are in Å from the defect's middle. They and the axes are in the Cartesian frame of the primitive cell below. A small v is a vacancy.", "notes": ["In the search this charge was never the lowest, at any Fermi level in the gap, so it would be seen only out of equilibrium, as after light or irradiation."], "structure_in_HSE06": {"in_words": "One Ga lies between the sites, with 4 O at 1.82 to 2.13 Å and 1 Ga at 2.49 Å. One Ga lies between the sites, with 4 O at 1.86 to 2.00 Å and 1 Ga at 2.49 Å. A 6-fold site of Ga is empty, 1.06 Å from the Ga and 1.42 Å from the Ga. Those two atoms are 2.49 Å apart. A host's atom between the sites, with an empty site beside it, has sometimes just swung aside, with its bonds whole.", "atoms_as_element_x_y_z_spin": ["Ga -0.88 0.00 0.79 0.29", "Ga 0.98 0.00 -0.86 0.18", "O -2.26 0.00 -0.40 0.06", "O 0.34 -1.69 -1.28 0.09", "O 0.33 1.69 -1.29 0.09", "O -0.30 1.63 1.57 0.07", "O -0.29 -1.62 1.58 0.07", "O 2.05 0.01 0.71 0.07", "O 2.57 0.01 -2.08 0.00", "O -2.36 0.00 2.33 0.00", "Ga 3.57 0.02 -0.44 0.00"]}, "spin_on_all_atoms_by_element": {"HSE06": {"Ga": 0.51, "O": 0.49}, "DD-PBE0": {"Ga": 0.51, "O": 0.49}, "r²SCAN": {"Ga": 0.49, "O": 0.51}, "PBEsol": {"Ga": 0.46, "O": 0.54}, "PBEsol on the mesh": {"Ga": 0.46, "O": 0.54}}, "isotopes": {"⁶⁹Ga": {"I": "3/2", "γ/2π_MHz/T": 10.248, "Q_barn": 0.171, "natural_abundance_percent": 60.108, "tests_on_radicals": {"with s-like spin": {"all_electron_a_in_HSE06_MHz": 1783, "VASP's_error_percent": {"HSE06": -1, "r²SCAN": -3, "PBEsol": 0}}, "with pure p spin": {"all_electron_a_in_HSE06_MHz": -310, "VASP's_error_percent": {"HSE06": 22, "r²SCAN": 31, "PBEsol": 5}}, "VASP's_error_in_b_in_HSE06_percent": -2}}, "¹⁷O": {"I": "5/2", "γ/2π_MHz/T": -5.774, "Q_barn": -0.0256, "natural_abundance_percent": 0.038, "tests_on_radicals": {"with s-like spin": {"all_electron_a_in_HSE06_MHz": -275, "VASP's_error_percent": {"HSE06": 3, "r²SCAN": 15, "PBEsol": 6}}, "with pure p spin": {"all_electron_a_in_HSE06_MHz": -58.8, "VASP's_error_percent": {"HSE06": 5, "r²SCAN": 69, "PBEsol": 19}}, "VASP's_error_in_b_in_HSE06_percent": 2}}}, "about_the_shells": "No symmetry was imposed on the runs. The approximate point group has those of the crystal's operations that keep the nearby atoms within 0.07 Å (0.2 Å in a flexible network, if its bonds match), and the main spins and their couplings within 15%, in HSE06 or on a mesh if one was run. Spins and tensors are averaged over it, since the supercell and its k-point often have less symmetry than the defect. Where they split like nuclei by more than that, the group found is too low. A shell is the nuclei of one element that lie about as far from the defect's middle and whose principal values match within about 5% of the largest, by symmetry or by chance. Its values are their mean, and its place, neighbours and axis are those of one of them. Only the defect's own atoms, those with the most spin and the most strongly coupled are given, and none that lies nearly as close to the defect's image in the next cell. The values are for one frozen structure, whose spin can be gathered on fewer atoms than ESR finds. A real centre that hops or tunnels between like distortions shows their average, and one on another of the host's sites may differ.", "approximate_point_group": "Cs", "shells": [{"nucleus": "⁶⁹Ga", "count": 1, "role": "the defect's own and the one with the most spin in HSE06", "place_Å": "-0.88 0.00 0.79", "neighbours": "4 O at 1.82 to 2.13 Å and 1 Ga at 2.49 Å", "spin_on_each_atom": {"HSE06": 0.288, "DD-PBE0": 0.29, "r²SCAN": 0.269, "PBEsol": 0.216, "PBEsol on the mesh": 0.216}, "spin_in_its_sphere_in_HSE06": {"s": 0.112, "p": 0.099, "d": 0.024}, "isotropic_a_MHz": {"HSE06": 2219, "DD-PBE0": 2233, "r²SCAN": 2133, "PBEsol": 1812, "PBEsol on the mesh": 1817}, "axial_b_MHz": {"HSE06": 72.7, "DD-PBE0": 74.0, "r²SCAN": 67.8, "PBEsol": 50.5, "PBEsol on the mesh": 50.7}, "principal_values_in_HSE06_MHz": [2364, 2147, 2144], "axis_of_b_in_HSE06": "0.75 0.00 -0.66", "quadrupole_coupling_eQVzz/h_MHz": {"HSE06": -17.9, "DD-PBE0": -17.7, "r²SCAN": -18.2, "PBEsol": -21.5, "PBEsol on the mesh": -21.5}, "η_in_HSE06": 0.6}, {"nucleus": "⁶⁹Ga", "count": 1, "role": "the defect's own", "place_Å": "0.98 0.00 -0.86", "from_the_nearest_atom_with_the_most_spin_Å": 2.49, "neighbours": "4 O at 1.86 to 2.00 Å and 1 Ga at 2.49 Å", "spin_on_each_atom": {"HSE06": 0.175, "DD-PBE0": 0.177, "r²SCAN": 0.162, "PBEsol": 0.133, "PBEsol on the mesh": 0.134}, "spin_in_its_sphere_in_HSE06": {"s": 0.047, "p": 0.052, "d": 0.029}, "isotropic_a_MHz": {"HSE06": 921, "DD-PBE0": 924, "r²SCAN": 903, "PBEsol": 835, "PBEsol on the mesh": 840}, "axial_b_MHz": {"HSE06": 47.3, "DD-PBE0": 48.2, "r²SCAN": 43.5, "PBEsol": 31.2, "PBEsol on the mesh": 31.1}, "principal_values_in_HSE06_MHz": [1016, 878, 871], "axis_of_b_in_HSE06": "0.76 0.00 -0.64", "quadrupole_coupling_eQVzz/h_MHz": {"HSE06": -21.0, "DD-PBE0": -21.0, "r²SCAN": -20.7, "PBEsol": -22.7, "PBEsol on the mesh": -22.7}, "η_in_HSE06": 0.5}, {"nucleus": "¹⁷O", "count": 2, "place_Å": "0.34 -1.69 -1.28", "from_the_nearest_atom_with_the_most_spin_Å": 2.94, "neighbours": "3 Ga at 1.85 to 1.98 Å", "spin_on_each_atom": {"HSE06": 0.086, "DD-PBE0": 0.087, "r²SCAN": 0.085, "PBEsol": 0.078, "PBEsol on the mesh": 0.078}, "spin_in_its_sphere_in_HSE06": {"s": 0.01, "p": 0.062}, "isotropic_a_MHz": {"HSE06": -88.4, "DD-PBE0": -88.7, "r²SCAN": -89.0, "PBEsol": -81.0, "PBEsol on the mesh": -81.0}, "core's_part_of_a_in_HSE06_MHz": 9.54, "axial_b_MHz": {"HSE06": -13.2, "DD-PBE0": -13.3, "r²SCAN": -13.0, "PBEsol": -11.0, "PBEsol on the mesh": -11.0}, "principal_values_in_HSE06_MHz": [-115, -75.3, -75.1], "axis_of_b_in_HSE06": "-0.19 0.86 0.48", "quadrupole_coupling_eQVzz/h_MHz": {"HSE06": 5.9, "DD-PBE0": 5.89, "r²SCAN": 5.71, "PBEsol": 5.73, "PBEsol on the mesh": 5.71}, "η_in_HSE06": 0.29}, {"nucleus": "¹⁷O", "count": 1, "place_Å": "-2.26 0.00 -0.40", "from_the_nearest_atom_with_the_most_spin_Å": 1.82, "neighbours": "3 Ga at 1.82 to 1.84 Å", "spin_on_each_atom": {"HSE06": 0.057, "DD-PBE0": 0.057, "r²SCAN": 0.055, "PBEsol": 0.05, "PBEsol on the mesh": 0.05}, "spin_in_its_sphere_in_HSE06": {"s": 0.01, "p": 0.037}, "isotropic_a_MHz": {"HSE06": -86.6, "DD-PBE0": -86.9, "r²SCAN": -86.0, "PBEsol": -79.0, "PBEsol on the mesh": -78.0}, "core's_part_of_a_in_HSE06_MHz": 4.86, "axial_b_MHz": {"HSE06": -7.96, "DD-PBE0": -8.09, "r²SCAN": -7.71, "PBEsol": -6.42, "PBEsol on the mesh": -6.53}, "principal_values_in_HSE06_MHz": [-103, -78.7, -78.6], "axis_of_b_in_HSE06": "0.96 0.00 0.27", "quadrupole_coupling_eQVzz/h_MHz": {"HSE06": 6.14, "DD-PBE0": 6.13, "r²SCAN": 6.04, "PBEsol": 6.16, "PBEsol on the mesh": 6.16}, "η_in_HSE06": 0.02}, {"nucleus": "¹⁷O", "count": 1, "place_Å": "2.05 0.01 0.71", "from_the_nearest_atom_with_the_most_spin_Å": 2.93, "neighbours": "4 Ga at 1.90 to 2.17 Å", "spin_on_each_atom": {"HSE06": 0.069, "DD-PBE0": 0.069, "r²SCAN": 0.067, "PBEsol": 0.061, "PBEsol on the mesh": 0.062}, "spin_in_its_sphere_in_HSE06": {"s": 0.009, "p": 0.047}, "isotropic_a_MHz": {"HSE06": -77.5, "DD-PBE0": -77.7, "r²SCAN": -78.3, "PBEsol": -73.7, "PBEsol on the mesh": -73.2}, "core's_part_of_a_in_HSE06_MHz": 7.01, "axial_b_MHz": {"HSE06": -9.91, "DD-PBE0": -10.0, "r²SCAN": -9.64, "PBEsol": -8.08, "PBEsol on the mesh": -8.32}, "principal_values_in_HSE06_MHz": [-97.3, -67.6, -67.6], "axis_of_b_in_HSE06": "0.89 0.00 0.46", "quadrupole_coupling_eQVzz/h_MHz": {"HSE06": -2.68, "DD-PBE0": -2.68, "r²SCAN": -2.52, "PBEsol": -2.43, "PBEsol on the mesh": -2.42}, "η_in_HSE06": 0.56}, {"nucleus": "¹⁷O", "count": 2, "place_Å": "-0.29 -1.62 1.58", "from_the_nearest_atom_with_the_most_spin_Å": 1.9, "neighbours": "4 Ga at 1.90 to 2.12 Å", "spin_on_each_atom": {"HSE06": 0.066, "DD-PBE0": 0.066, "r²SCAN": 0.064, "PBEsol": 0.059, "PBEsol on the mesh": 0.059}, "spin_in_its_sphere_in_HSE06": {"s": 0.008, "p": 0.047}, "isotropic_a_MHz": {"HSE06": -76.2, "DD-PBE0": -76.2, "r²SCAN": -76.8, "PBEsol": -73.4, "PBEsol on the mesh": -73.2}, "core's_part_of_a_in_HSE06_MHz": 7.03, "axial_b_MHz": {"HSE06": -9.93, "DD-PBE0": -10.1, "r²SCAN": -9.56, "PBEsol": -8.12, "PBEsol on the mesh": -8.17}, "principal_values_in_HSE06_MHz": [-96.0, -66.3, -66.1], "axis_of_b_in_HSE06": "-0.03 0.80 -0.59", "quadrupole_coupling_eQVzz/h_MHz": {"HSE06": 1.83, "DD-PBE0": 1.82, "r²SCAN": 1.8, "PBEsol": 1.96, "PBEsol on the mesh": 1.95}, "η_in_HSE06": 0.51}, {"nucleus": "¹⁷O", "count": 2, "place_Å": "-1.24 -3.11 -3.20", "from_the_nearest_atom_with_the_most_spin_Å": 5.07, "neighbours": "3 Ga at 1.80 to 1.92 Å", "spin_on_each_atom": {"HSE06": 0.002, "DD-PBE0": 0.002, "r²SCAN": 0.003, "PBEsol": 0.004, "PBEsol on the mesh": 0.004}, "spin_in_its_sphere_in_HSE06": {"p": 0.002}, "isotropic_a_MHz": {"HSE06": -3.92, "DD-PBE0": -3.73, "r²SCAN": -5.26, "PBEsol": -7.66, "PBEsol on the mesh": -7.15}, "core's_part_of_a_in_HSE06_MHz": 0.19, "axial_b_MHz": {"HSE06": -0.42, "DD-PBE0": -0.42, "r²SCAN": -0.46, "PBEsol": -0.46, "PBEsol on the mesh": -0.52}, "principal_values_in_HSE06_MHz": [-4.76, -3.51, -3.48], "axis_of_b_in_HSE06": "0.51 0.51 0.69", "quadrupole_coupling_eQVzz/h_MHz": {"HSE06": 6.74, "DD-PBE0": 6.72, "r²SCAN": 6.59, "PBEsol": 6.67, "PBEsol on the mesh": 6.68}, "η_in_HSE06": 0.04}, {"nucleus": "¹⁷O", "count": 2, "place_Å": "1.30 -3.04 3.33", "from_the_nearest_atom_with_the_most_spin_Å": 4.53, "neighbours": "3 Ga at 1.84 to 1.94 Å", "spin_on_each_atom": {"HSE06": 0.002, "DD-PBE0": 0.002, "r²SCAN": 0.003, "PBEsol": 0.003, "PBEsol on the mesh": 0.004}, "spin_in_its_sphere_in_HSE06": {"p": 0.001}, "isotropic_a_MHz": {"HSE06": -4.02, "DD-PBE0": -3.83, "r²SCAN": -5.43, "PBEsol": -8.25, "PBEsol on the mesh": -7.78}, "core's_part_of_a_in_HSE06_MHz": 0.08, "axial_b_MHz": {"HSE06": -0.29, "DD-PBE0": -0.29, "r²SCAN": -0.3, "PBEsol": -0.28, "PBEsol on the mesh": -0.37}, "principal_values_in_HSE06_MHz": [-4.6, -3.74, -3.72], "axis_of_b_in_HSE06": "0.53 -0.58 0.62", "quadrupole_coupling_eQVzz/h_MHz": {"HSE06": 5.32, "DD-PBE0": 5.31, "r²SCAN": 5.16, "PBEsol": 5.23, "PBEsol on the mesh": 5.24}, "η_in_HSE06": 0.39}], "agreement_between_methods": {"about": "Each is against HSE06. The overlap is 1 − Σ|s − s′|/Σ(|s| + |s′|) over all atoms, and is 1 where their spins are the same. The counts and the mean are over the shells above that have a principal value of 5 MHz or more in HSE06, and the mean is of the changes' sizes, in the principal value whose axis lies nearest to that of HSE06's largest. DD-PBE0 has nearly HSE06's share of exact exchange in this host, so their agreement is little test.", "DD-PBE0": {"overlap_of_the_atoms'_spins": 0.99, "shells_with_the_same_sign_of_a": "6 of 6", "same_strongest_shell": true, "mean_change_in_the_largest_principal_value_percent": 1}, "r²SCAN": {"overlap_of_the_atoms'_spins": 0.96, "shells_with_the_same_sign_of_a": "6 of 6", "same_strongest_shell": true, "mean_change_in_the_largest_principal_value_percent": 1}, "PBEsol": {"overlap_of_the_atoms'_spins": 0.84, "shells_with_the_same_sign_of_a": "6 of 6", "same_strongest_shell": true, "mean_change_in_the_largest_principal_value_percent": 11}}, "host_crystal": {"space_group": "C2/m", "primitive_cell_Å": ["0.0000 3.0398 0.0000", "-1.3888 0.0000 5.6410", "6.1283 -1.5199 0.0022"], "supercell_matrix": [[-2, -2, -1], [-4, 1, 0], [1, -1, -2]], "nearest_image_Å": 12.6}, "run_times": ["a rough start in PBEsol or PBEsol+U, an HSE06 relaxation, and the couplings in HSE06 and then in the three other methods, and in PBEsol on a mesh, in VASP (171 atoms): 13,869 s on 32 vCPUs (AMD EPYC)."]}